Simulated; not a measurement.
{"formula": "C40H24F4N2O8Rh2", "space_group": "P-1", "property": "orbital make-up of the electronic states", "method": {"name": "r²SCAN+rVV10, with Löwdin's projections of the states", "program": "our DFT code", "known_error": "In our tests on 61 crystals, our DFT code and VASP agreed within 0.05 eV on a centre and 1 point on a share nine times in ten, but another choice of orbitals often changes a share by 10 to 60% of itself, and typically moves a centre by 0.1 eV, or by 0.3 for an early metal's d and 0.7 for a metal's p."}, "notes": ["Our DFT code projects the states on free atoms' orbitals, made orthogonal by Löwdin's method, and our own script averages over energy, so counts and shares are approximate.", "A shell's centre is the mean energy of the middle 80% of its filled states, over all its element's atoms, and its marks are the means around their 10% and 90% points. Its count includes its share of the bonds, so a formally empty shell has one too.", "Energies are from the valence-band top, and states are counted down to −12 eV. A shell may have gaps between its marks, so its centre is a mean and needn't be a level. Weight in a distant band can pull a mark far out, and the centre too.", "The shares of the highest filled and the lowest empty state are means over any states that are degenerate with them. Those within 0.3 eV can differ, since a flatter band nearby can outweigh that state.", "The rest of the states lies in shells that aren't named, such as most elements' outer s, or in no orbital, as between the atoms. Most metals' empty p shells aren't projected on, so their neighbours' counts and shares take in part of that weight."], "caution": "Some of these results are doubtful; see the notes after them.", "structure": {"cell": {"a": 9.747, "b": 10.83, "c": 11.181, "alpha": 66.22, "beta": 66.35, "gamma": 65.05}, "sites": [["N", "2i", 0.1508, 0.4694, 0.0141], ["H", "2i", 0.0143, 0.8496, 0.1302], ["H", "2i", 0.0999, 0.4497, 0.5734], ["H", "2i", 0.1458, 0.9165, 0.8149], ["H", "2i", 0.1405, 0.4847, 0.2446], ["H", "2i", 0.2483, 0.0736, 0.6635], ["H", "2i", 0.276, 0.1501, 0.1417], ["H", "2i", 0.2606, 0.2276, 0.4252], ["H", "2i", 0.2964, 0.7456, 0.6154], ["H", "2i", 0.3631, 0.3826, 0.6041], ["H", "2i", 0.3058, 0.9053, 0.3775], ["H", "2i", 0.3856, 0.3854, 0.814], ["H", "2i", 0.4357, 0.9198, 0.0835], ["Rh", "2i", 0.3818, 0.4826, 0.0085], ["C", "2i", 0.0189, 0.9574, 0.8341], ["C", "2i", 0.0171, 0.5095, 0.1105], ["C", "2i", 0.0257, 0.5136, 0.2325], ["C", "2i", 0.0585, 0.1221, 0.1697], ["C", "2i", 0.0703, 0.9153, 0.1338], ["C", "2i", 0.1082, 0.4504, 0.667], ["C", "2i", 0.1357, 0.4573, 0.9048], ["C", "2i", 0.2209, 0.0829, 0.1392], ["C", "2i", 0.2581, 0.4127, 0.6841], ["C", "2i", 0.2343, 0.8711, 0.1042], ["C", "2i", 0.2716, 0.4146, 0.8002], ["C", "2i", 0.3085, 0.9556, 0.1065], ["C", "2i", 0.3473, 0.113, 0.6011], ["C", "2i", 0.33, 0.7357, 0.0687], ["C", "2i", 0.3544, 0.1991, 0.4692], ["C", "2i", 0.3948, 0.7865, 0.5539], ["C", "2i", 0.3994, 0.8745, 0.4224], ["C", "2i", 0.4713, 0.077, 0.6522], ["C", "2i", 0.4828, 0.25, 0.391], ["C", "2i", 0.4886, 0.3416, 0.2499], ["O", "2i", 0.257, 0.6659, 0.063], ["O", "2i", 0.3794, 0.3617, 0.2032], ["O", "2i", 0.3984, 0.6065, 0.8135], ["O", "2i", 0.4781, 0.6992, 0.0467], ["F", "2i", 0.0292, 0.7573, 0.7943], ["F", "2i", 0.465, 0.9911, 0.7797]], "relaxed_in": "r²SCAN+rVV10", "starting_structure": "a measured one from the Crystallography Open Database"}, "values": {"filled_shells": {"N 2p": {"electrons_per_atom": 3.3, "centre_eV": -5.2, "lower_mark_eV": -9.1, "upper_mark_eV": -1.5}, "H 1s": {"electrons_per_atom": 0.7, "centre_eV": -6.89, "lower_mark_eV": -10.7, "upper_mark_eV": -4.2}, "Rh 4d": {"electrons_per_atom": 7.6, "centre_eV": -1.82, "lower_mark_eV": -6.0, "upper_mark_eV": -0.1}, "C 2p": {"electrons_per_atom": 2.6, "centre_eV": -5.89, "lower_mark_eV": -10.1, "upper_mark_eV": -2.2}, "O 2p": {"electrons_per_atom": 4.6, "centre_eV": -5.21, "lower_mark_eV": -8.9, "upper_mark_eV": -2.6}, "F 2p": {"electrons_per_atom": 5.0, "centre_eV": -7.02, "lower_mark_eV": -9.7, "upper_mark_eV": -4.3}}, "shares_within_0.3_eV_of_the_valence_band_top_percent": {"Rh 4d": 80, "O 2p": 15, "C 2p": 3, "N 2p": 1, "the rest": 1}, "shares_within_0.3_eV_of_the_conduction_band_bottom_percent": {"C 2p": 53, "N 2p": 36, "Rh 4d": 7, "O 2p": 1, "the rest": 3}, "shares_of_the_highest_filled_state_percent": {"Rh 4d": 80, "O 2p": 10, "C 2p": 6, "N 2p": 3, "the rest": 1}, "shares_of_the_lowest_empty_state_percent": {"C 2p": 55, "N 2p": 38, "Rh 4d": 3, "O 2p": 1, "the rest": 3}}, "ground_state": {"method": "r²SCAN+rVV10", "program": "our DFT code", "energy_above_hull_meV_per_atom": 264, "magnetic_order": "none"}, "notes_on_the_results": {"notes": ["What a shell has below the lowest energy that is counted, as in the 2s bands of N, O and F, is left out, so its count can be short. That limit may run through a band here, so the marks and centres of H 1s and C 2p may depend on it.", "The remaining notes are on the crystal's structure and ground state.", "In our tests on compounds of Rh, Ir, Pd, Pt or Au with oxygen or a halogen, so narrow a gap in r²SCAN+rVV10 was typically 45 to 65% narrower than HSE06's, which may itself be too wide."]}, "run_times": {"this_property": ["Our DFT code, r²SCAN+rVV10 single point with density of states (80 atoms, 3×3×3 k-mesh, 252-point k-mesh for the density of states): 7.8 min on 16 vCPUs (AMD EPYC)."]}}